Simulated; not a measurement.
{"formula": "Ta3N5", "space_group": "Cmcm", "property": "point defect", "of": {"defect": "Y on Ta's site", "site": ["Ta", "4c", 0, 0.1968, 0.25]}, "method": {"name": "DD-RSH-CAM supercell at one k-point, with the atoms relaxed from where r²SCAN left them after a search in PBEsol, and corrected for its size, with r²SCAN's changes of energy in a larger supercell of 160 atoms", "program": "VASP 6.6.1, with our DFT code for the band gap and the permittivities, and pydefect 0.10.1 for the correction", "known_error": "This sort of defect wasn't checked systematically, but donors' levels deeper than 0.1 eV were 0.4 eV from measured ones on average, and anion vacancies' 0.2 eV; those tests had no larger supercell and no relaxation in the hybrid. This method failed a later check on impurities of many sorts, though it would have passed without the cases in Ge. It missed 6 of 24 measured levels, and we allowed at most a fifth. With each missed one put at a band edge, it was off by 19% of the gap on average, and a guess of mid-gap by 28%. That leaves out 82 more, which it hadn't settled or hadn't been run for. Of the 17 in hosts other than Ge it missed 3, and was off by 14%, against that guess's 25%."}, "notes": ["The remaining notes are on the crystal's structure and ground state.", "The gap in r²SCAN is typically 20 to 30% too narrow, by our tests."], "caution": "Some of these results are doubtful; see the notes after them.", "values": {"host_band_gap_eV": 2.35, "stable_charges": null, "transition_levels": [{"charges": "+4/+3", "above_valence_band_eV": null, "below_conduction_band_eV": null}, {"charges": "+3/+2", "above_valence_band_eV": null, "below_conduction_band_eV": null}, {"charges": "+2/-2", "above_valence_band_eV": null, "below_conduction_band_eV": null}]}, "structure": {"cell": {"a": 3.873, "b": 10.26, "c": 10.296}, "sites": [["Ta", "4c", 0, 0.1968, 0.25], ["Ta", "8f", 0, 0.1334, 0.56], ["N", "4c", 0, 0.7631, 0.25], ["N", "8f", 0, 0.047, 0.1188], ["N", "8f", 0, 0.3079, 0.0741]], "relaxed_in": "r²SCAN", "starting_structure": "a measured one from the Crystallography Open Database"}, "ground_state": {"method": "r²SCAN", "program": "our DFT code", "energy_above_hull_meV_per_atom": 0, "magnetic_order": "none"}, "notes_on_the_results": {"notes": ["Charges from +4 to −2 were calculated, in a supercell of 80 atoms whose images lie 10.3 Å apart. There, at one mean-value k-point, away from Γ, VASP relaxed 62 defect structures with PBEsol, and then, with r²SCAN, the best at each charge that the defect held. A relaxation stops, often at its first step in the second functional, once it is predicted to gain under 4 meV more in the first or 8 meV in the second, and that gain is counted. One that runs out of steps may have up to 50 meV left. The size correction (after Kumagai and Oba) uses a static permittivity of 33 to 56 by axis. Each of two sites of Ta had its own search through the charges. The numbers here are for the site Ta1, on which the defect costs least in PBEsol at a charge of −2.", "VASP then relaxed the perfect cell and six of the defect's structures in DD-RSH-CAM, on the same lattice. The perfect cell's atoms moved by up to 0.01 Å, which gained 0.04 eV, and the defect's structures were given the same moves beforehand. The valence-band top is the perfect cell's highest level, moved by r²SCAN's step from its k-point to the true top. The gap of 2.35 eV is DD-RSH-CAM's by our DFT code on r²SCAN's structure, plus the 0.01 eV by which relaxing widened it at the cell's k-point. These values leave out spin–orbit coupling, which hardly changes the ground state's gap. DD-RSH-CAM's share of exact exchange falls from 100% at short range to 11% at long range, which is the inverse of the crystal's electronic permittivity, and is half way between at 0.3 Å. Where a band edge is made of d levels whose shell isn't full, DD-RSH-CAM's gap can be far too wide: by 1 to 3 eV in the monoxides from MnO to NiO (Liu et al., 2020, J. Phys.: Condens. Matter 32, 015502). In our tests it is 0.7 eV too wide in TiO₂, whose shell is empty, and in LiCoO₂, whose cobalt has no moment, it is 6.5 eV where HSE06 gives 4.2.", "With r²SCAN, VASP also relaxed the states that are stable or nearly so in a larger supercell, of 160 atoms whose images lie 12.9 Å apart, and corrected them likewise. That changed their energies by +0.11 eV at +4, −0.56 eV at +3, −0.49 eV at +2, −0.40 eV at +1, −0.33 eV at 0 and −0.02 eV at −2. DD-RSH-CAM wasn't run in that cell, and its energies at those charges are given the same changes. A still larger cell might move a level by up to as much again, either way.", "As the Fermi level rises through the gap, the defect's charge seems to go from +4 to +3, then +2, then −2. (+4/+3) isn't settled, and came out 0.24 eV above the valence-band top and 2.11 eV below the conduction-band bottom. (+3/+2) isn't settled, and came out 0.83 eV above the valence-band top and 1.52 eV below the conduction-band bottom. (+2/−2) isn't settled: at a charge of −1, the search for a trapped hole found only one that has at most a quarter of its orbital on any one atom, and whose depth this method can't give. Whatever that state's energy, the charges 0 and −2 cross 0.52 eV above the valence-band top and 1.83 eV below the conduction-band bottom. The charge of +2 may not be stable at all, since the state at a charge of −1 may lie lower.", "Counting from the valence-band top, the study from r²SCAN's energies, in HSE06's gap of 2.2 eV, has (+4/+3) at 0.19 eV; (+3/+2) at 0.67 eV; (+2/−2) unsettled at 0.78 eV. That puts (+4/+3) 2.05 eV and (+3/+2) 1.56 eV below HSE06's conduction-band bottom.", "At a charge of −2, it has 6 N at 2.19 to 2.31 Å, where Ta had 6 N at 2.05 to 2.13 Å. At a charge of +2, it has 6 N at 2.21 to 2.27 Å, where Ta had 6 N at 2.05 to 2.13 Å, and 2 N atoms have moved 0.9 to 1.0 Å off their sites, and two N have formed a bond of 1.21 Å. At a charge of +3, with one unpaired electron and 67% of the atoms' spin on two N, it has 6 N at 2.19 to 2.31 Å, where Ta had 6 N at 2.05 to 2.13 Å, and 2 N atoms have moved 0.9 Å off their sites, and two N have formed a bond of 1.17 Å. At a charge of +4, it has 7 N at 2.22 to 2.71 Å, where Ta had 6 N at 2.05 to 2.13 Å (of which 3 N are now 3.78 to 3.84 Å away), and lies 2.4 Å off the site, and one N atom has moved 1.4 Å off its site, and two N have formed a bond of 1.29 Å.", "The defect's own relaxation in DD-RSH-CAM gained 0.08 eV at +4, 0.11 eV at +3, 0.10 eV at +2, 0.09 eV at +1, 0.08 eV at 0 and 0.01 eV at −2.", "The following capture's numbers are only for information, and aren't settled, since one of its two states isn't counted as stable. At a charge of +1 the defect can capture a hole from the valence-band top, which frees 1.34 eV. The atoms then move, by 2.7 amu^½ Å in mass-weighted distance, and give 0.76 eV to phonons, so the emission peaks at 0.58 eV. Of that relaxation, 0.16 eV is the correction for the cell's size, mostly for the ions' polarisation beyond it. The motion and its forces are only those within the cell. By the forces that set off that motion, the phonons' mean energy is 106 meV, and so the Huang–Rhys factor is 7.2. That makes the band 0.67 eV wide at half its height in the cold, and 0.68 eV at 300 K. The two states' parabolas cross 0.11 eV up, which is the classical barrier to capture without light. Any error in DD-RSH-CAM's gap passes into these energies. This capture is at the level (+2/+1), 1.34 eV above the valence-band top and 1.01 eV below the conduction-band bottom. That isn't among the levels above, since the state at a charge of +1 misses being stable by 0.36 eV where it comes nearest. In that state, with one unpaired electron and 62% of the atoms' spin on two N, it has 6 N at 2.22 to 2.27 Å, where Ta had 6 N at 2.05 to 2.13 Å, and 2 N atoms have moved 0.9 to 1.0 Å off their sites, and two N have formed a bond of 1.27 Å.", "That near the valence-band top, and at so high a charge, (+4/+3) may not lie in the gap at all, given the error of the correction for the cell's size.", "The levels on the other site are only for information, and are from r²SCAN's energies in the first supercell, counted from HSE06's valence-band top. On Ta2 it costs 0.30 eV more in mid-gap, and has (0/−1) not settled; (−1/−2) at 0.25 eV. So a lower state on another site may have been missed.", "These further numbers aren't settled. By DD-RSH-CAM's own states, at +4, +3, +2, +1, 0 and −2, (+2/−2) lies 0.98 eV above the valence-band top.", "At a charge of +4 it has moved so far that it is really an interstitial beside a vacancy. This Y has no valence electron left to give once the defect's charge is −2, so at +2 and +4 the further holes are on the host's atoms. Only the nearest neighbours are listed, so longer bonds may be left out. An element's sites are numbered in the order in which the structure lists them.", "This defect has settled charges or levels only in r²SCAN, so no other functional confirms them.", "Across a series of dopants on Ta's site in this crystal, r²SCAN and HSE06 agree on the trend of the levels that both give as values. Among 7 dopants, 10 pairs of those levels have the same charges and lie at least 5% of the gap apart in some functional, and both put 10 of these pairs in the same order. That leaves out any level that one of them doesn't settle, on which they may agree less. On whether a dopant can turn positive, negative, both or neither anywhere in the gap, they agree for 10 of the 10 whose stable charges both give. DD-RSH-CAM has too few of those levels to be compared."]}, "run_times": {"this_property": ["Our DFT code, r²SCAN DFPT permittivity and Born charges with their ground state (16 atoms, 80 k-points, further k-points of its own for the field's response): 34 s on 16 vCPUs (Intel Xeon).", "Our DFT code, RPA@r²SCAN dielectric matrix at one q-point with its ground state (16 atoms, 3 k-points, 853 empty bands, 150 eV screening cutoff): 14 s on 16 vCPUs (AMD EPYC).", "Our DFT code, DD-RSH-CAM single point (16 atoms, 81 k-points): 90 s on 16 vCPUs (Intel Xeon).", "Our DFT code, DD-RSH-CAM's screened stand-in single point with band energies (16 atoms, 81 k-points, bands at 10 k-points): 2.2 min on 16 vCPUs (AMD EPYC).", "Our DFT code, r²SCAN single point (16 atoms, 48 k-points): 7 s on 4 vCPUs (AMD EPYC).", "Our DFT code, HSE06 single point with band energies (16 atoms, 81 k-points, bands at 10 k-points): 2.4 min on 16 vCPUs (AMD EPYC).", "Our DFT code, r²SCAN single point with band energies (16 atoms, 96 k-points, bands at 4 k-points): 10 s on 4 vCPUs (AMD EPYC).", "Our DFT code, r²SCAN DFPT Γ-point phonons, permittivity and Born charges with their ground state (16 atoms, 80 k-points, further k-points of its own for the field's response): 58 s on 16 vCPUs (Intel Xeon).", "pydefect, finite-size charge corrections, 74 runs: 2 to 5 s each on 4 vCPUs, summing to 2.9 min.", "Its runs, timed or not, include those on the perfect crystal, and the semilocal search for the defect's structures."]}}